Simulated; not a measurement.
{"formula": "Ca2AgSn2", "space_group": "P4/mbm", "property": "Bader charges", "method": {"name": "r²SCAN, with Bader's analysis of the density", "program": "our DFT code", "known_error": "In our tests on over 100 crystals, our DFT code's and VASP's mean charges of an element differed by 0.01 e in the median, and by about 0.3 e at most, in perchlorates, where our DFT code's match a calculation with all the electrons."}, "notes": ["A Bader charge is not an oxidation state: in a salt it's usually smaller, and in an alloy it also counts how the atoms share the space.", "Our own script averages the atoms' charges, and gives any maximum of the density on a bond between two like atoms of a non-metal or metalloid to those atoms.", "Electrons between the atoms, as in an electride, count as an atom's unless the density has a maximum there.", "The values leave out spin–orbit coupling."], "values": {"mean_charges_e": {"Ca": 1.36, "Ag": -0.54, "Sn": -1.09}, "mean_basin_volumes_Å3": {"Ca": 15.7, "Ag": 30.2, "Sn": 37.3}}, "structure": {"cell": {"a": 7.509, "c": 4.835}, "sites": [["Ca", "4g", 0.1645, 0.6645, 0], ["Ag", "2b", 0, 0, 0.5], ["Sn", "4h", 0.3588, 0.8588, 0.5]], "relaxed_in": "r²SCAN", "starting_structure": "a calculated one from the Alexandria database"}, "ground_state": {"method": "r²SCAN", "program": "our DFT code", "energy_above_hull_meV_per_atom": 95, "magnetic_order": "none"}, "notes_on_the_results": {"notes": ["The remaining notes are on the crystal's structure and ground state.", "Another structure of this formula, one from Alexandria in space group C2/m, lies 85 meV per atom below the crystal."]}, "run_times": {"this_property": ["Our DFT code, r²SCAN single point with Bader charges (10 atoms, 320 k-points): 47 s on 4 vCPUs (Intel Xeon)."]}}